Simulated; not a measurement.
{"formula": "Cr2N", "space_group": "P-31m", "property": "relaxed structure and ground state", "method": {"name": "r²SCAN+D4", "program": "dft", "in_general": "The crystal is relaxed with density functional theory in a plane-wave PAW code, using r²SCAN+D4, with spin. That is r²SCAN, a meta-GGA functional, with the D4 correction for dispersion forces. DFT starts from a learned potential's guess (PET-MAD or PET-OMat) where that lies near the starting structure, and from the starting structure too where the guess goes far. A few collinear magnetic orders are tried wherever a moment survives, and the relaxation keeps the starting symmetry unless such an order lowers it. All this is at 0 K, for perfectly ordered crystals, without zero-point energy, spin–orbit coupling or a Hubbard U. D4 adds an attraction between pairs of atoms, whose strength goes by their elements, their numbers of neighbours and their estimated charges, and a term for triples. For many elements the pairs' strength can change abruptly with the number of neighbours, which put steps of up to 40 meV per atom in the energies of their measured crystals as we scaled the cells. Such steps turned up with Be, Na, Mg, K, Ca, Cr, Mn, Fe, Co, Ni, Rb, Sr, Tc, Ru, Pd, In, Sn, Cs, Ba, Eu, Re, Os, Tl and Pb, though seldom with some of them. Smaller ones, of up to about 7 meV per atom, also turned up with some of the other elements, most often Mo and W.", "caveats": ["In our tests, without D4, r²SCAN made most magnetic metals' net moments too large, a few by over half. A weak moment can be several times too large, and even a large one may not be real."]}, "notes": ["In our tests, without D4, r²SCAN made most magnetic metals' net moments too large, a few by over half. A weak moment can be several times too large, and even a large one may not be real.", "The dispersion term of r²SCAN+D4 can change abruptly with an atom's number of neighbours. As we scaled measured crystals' cells, this put steps of up to 41 meV per atom in the energies of some with Cr. We didn't check this crystal or its elements' references for such a step. One could make its cell and energy wrong."], "structure": {"cell": {"a": 4.833, "c": 4.519}, "sites": [["Cr", "6k", 0.3355, 0, 0.2451], ["N", "1a", 0, 0, 0], ["N", "2d", "1/3", "2/3", 0.5]], "relaxed_in": "r²SCAN+D4", "starting_structure": "a measured one from the Crystallography Open Database", "before_relaxation": {"space_group": "P-31m", "cell": {"a": 4.811, "c": 4.477}, "sites": [["Cr", "6k", 0.333, 0, 0.2491], ["N", "1a", 0, 0, 0], ["N", "2d", "1/3", "2/3", 0.5]]}}, "values": {"volume_Å3_per_atom": 10.15, "density_g_per_cm3": 6.43, "formation_energy_eV_per_atom": -0.485, "band_gap_eV": 0.0, "magnetic_order": "antiferromagnetic", "net_spin_moment_μB_per_formula_unit": 0.0, "largest_atomic_spin_moment_μB": 1.95}, "measured": ["Measured at an unlisted temperature: a = 4.811 Å and c = 4.477 Å (Cabana et al., Inorganic Chemistry, 2004; COD 4311894). The relaxed volume is 1.9% larger. In the measured cell, the relaxed fractional coordinates put every atom within 0.03 Å of its measured place."], "notes_on_the_results": {"notes": ["Relaxed Cr₂N: space group P-31m, 9 atoms in the primitive cell, 10.15 Å³ per atom, 6.43 g/cm³", "Neighbours: Cr has 3 N (1 at 1.96 and 2 at 1.98 Å) and 12 Cr at 2.73 to 2.82 Å. N1 has 6 Cr at 1.96 Å [NCr₆ octahedron]. N2 has 6 Cr at 1.98 Å [NCr₆ octahedron].", "Formation energy: −0.485 eV per atom, from antiferromagnetic bcc Cr (space group Im-3m) and N₂ molecules.", "Magnetism: antiferromagnetic, with no net moment. Spins are opposed in 2/3 of the Cr–Cr pairs at 2.73 Å and in 2/3 at 2.75 Å. The spins form alternating (100) layers, 1.4 Å apart. The pairs that N bridges at over 140° are Cr–N–Cr at 3.93 Å (180°) and 3.95 Å (179°), all parallel. The moments within atomic spheres, whose radii are about 0.4 of each atom's shortest bond and so grow with it, are Cr ±1.95 and ±1.67; N1 ±0.13; N2 ±0.08 μB.", "This is the lowest state found from 30 collinear starts. On one structure close to the final one, rougher runs with fewer k-points give the states these energies in meV per Cr, by the share of Cr–Cr pairs that are opposed: this order (2/3 at 2.73 Å, 2/3 at 2.75 Å, 2/3 at 2.81 Å, none at 3.93 Å and none at 3.95 Å), −238; all at 2.73 Å, 1/3 at 2.75 Å, 3/5 at 2.81 Å, all at 3.93 Å and 1/3 at 3.95 Å, −159; none at 2.73 Å, 2/3 at 2.75 Å, 53% at 2.81 Å, none at 3.93 Å and 2/3 at 3.95 Å, −134; none at 2.73 Å, none at 2.75 Å, 3/5 at 2.81 Å, none at 3.93 Å and all at 3.95 Å (1.3 μB on Cr), −38; parallel (1.1 μB on Cr), 0; all at 2.73 Å, all at 2.75 Å, 3/5 at 2.81 Å, all at 3.93 Å and all at 3.95 Å (1.1 μB on Cr), +64. With each relaxed and with the full k-points, this state lies 205 meV per Cr below parallel spins. The list leaves out further states, from −31 up.", "This order strains the crystal by up to 1.1% and shifts atoms by up to 0.08 Å, which is averaged out in the structure above. Before that averaging, 2/3 of Cr has 3 N (1 at 1.96, 1 at 1.98 and 1 at 1.99 Å) and 1/3 has 3 N at 1.96 Å.", "Band gap (r²SCAN+D4): none, so it is a metal. The density of states at the Fermi level, averaged over about 0.1 eV, is 0.42 per eV per atom."]}, "run_times": {"this_calculation": ["r²SCAN+D4 single point, 8 runs (9 atoms): from 14 s (150 k-points, spin-polarised) to 61 s (392 k-points, spin-polarised, light settings) on 4 vCPUs (Intel Xeon), summing to 3.8 min.", "r²SCAN+D4 single point, 24 runs (spin-polarised): from 4 s (18 atoms, 256 k-points, light settings) to 44 s (18 atoms, 480 k-points) on 16 vCPUs, summing to 4.5 min.", "r²SCAN+D4 relaxation, 7 runs (spin-polarised): from 8 s (9 atoms, 8×8×8 k-mesh, 7 steps) to 32 s (18 atoms, 224 k-points, 6 steps) on 16 vCPUs, summing to 2.2 min.", "r²SCAN+D4 single point, 2 runs (9 atoms, 8×8×8 k-mesh, spin-polarised, light settings): 83 s to 4.5 min each on 16 vCPUs.", "r²SCAN+D4 single point (9 atoms, 8×8×8 k-mesh, spin-polarised, light settings): 35 s on 4 vCPUs (AMD EPYC).", "r²SCAN+D4 single point with band energies (18 atoms, 480 k-points, bands at 360 k-points, spin-polarised): 27 s on 16 vCPUs (AMD EPYC).", "Together these used 3.8 vCPU-hours."]}}